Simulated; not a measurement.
{"formula": "Ca2HgCl6", "space_group": "C2/m", "property": "band gap", "method": {"name": "HSE06, without phonons or spin–orbit coupling, but for the values that name the coupling", "program": "dft", "known_error": "In our tests on 150 semiconductors to which it gave 1 to 4 eV, HSE06 missed the measured gap by 0.3 eV on average, and was up to about 1 eV too narrow in ionic ones."}, "notes": ["The change that spin–orbit coupling makes to the gap is from HSE06 made self-consistent with it.", "Coordinates of k are in the reciprocal axes of the conventional cell."], "caution": "The crystal's structure or ground state is in some doubt; see the notes after the results.", "structure": {"cell": {"a": 13.432, "b": 4.024, "c": 9.057, "beta": 99.52}, "sites": [["Ca", "4i", 0.3348, 0, 0.6709], ["Hg", "2a", 0, 0, 0], ["Cl", "4i", 0.0254, 0, 0.3005], ["Cl", "4i", 0.3038, 0, 0.3644], ["Cl", "4i", 0.3635, 0, 0.9781]], "relaxed_in": "r²SCAN+rVV10", "starting_structure": "a calculated one from the Alexandria database"}, "values": {"band_gap_eV": 3.78, "gap_type": "indirect", "valence_top_at": "zone-boundary point k = (0.5, 0.5, −0.5)", "conduction_bottom_at": "Γ", "least_direct_gap_eV": 4.03, "least_direct_gap_at": "Γ", "band_gap_with_spin_orbit_eV": 3.75, "least_direct_gap_with_spin_orbit_eV": 4.0}, "ground_state": {"method": "r²SCAN+rVV10", "program": "dft", "energy_above_hull_meV_per_atom": 41, "band_gap_eV": 2.92, "band_gap_with_spin_orbit_eV": 2.89, "magnetic_order": "none"}, "notes_on_the_results": {"notes": ["The remaining notes are on the crystal's structure and ground state.", "Started from a learned potential's guess instead, DFT relaxes the crystal into another form, with space group C2/m and 26.67 Å³ per atom, which is 3 meV per atom lower."]}, "run_times": {"this_property": ["HSE06 single point (9 atoms, 48 k-points): 11 s on 16 vCPUs (Intel Xeon).", "HSE06 single point with band energies (9 atoms, 16 k-points, bands at 1 k-point): 5 s on 16 vCPUs (AMD EPYC).", "HSE06+SOC single point with band energies (9 atoms, 16 k-points, bands at 1 k-point): 40 s on 16 vCPUs (Intel Xeon).", "Together these used 15 vCPU-minutes."]}}